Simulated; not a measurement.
{"formula": "U4Ni11Ga20", "space_group": "C2/m", "property": "relaxed structure and formation energy", "method": {"name": "r²SCAN", "program": "dft", "known_error": "On compounds of Pa to Cm in our tests, with or without rVV10, it missed over 50 measured formation enthalpies by 0.07 to 0.08 eV per atom and 147 volumes by 2.2% on average. Its competing phases and elements may have used any of our builds. Put on one zero, their energies agreed within 0.13 meV per atom in nine of ten, but about one magnetic run in fifty ended in another state."}, "notes": ["A learned potential took the relaxation's first steps, and DFT finished it. No distortion of lower symmetry was looked for, except any that an order of spins or orbitals brings, so the crystal may be unstable against one.", "The values with spin–orbit coupling rest on a further run, with no atom moved and the spins started along c. All the others leave it out. With Pa to Cm we haven't tested the coupling's effect on the formation energy against measurement, and it can differ much between functionals and between programs.", "The hull is built from a list of measured and predicted phases of these elements, in the same method. Most of those were relaxed by a learned potential and then loosely by DFT, which in a few left the potential's cell as it was.", "In our tests the cohesive energies of 22 transition metals missed by 0.4 eV per atom on average, and a compound carries its elements' errors in proportion.", "In our tests the cohesive energies of Th to Cm missed by up to 1 eV per atom.", "The states at the Fermi level are averaged over about 0.1 eV.", "A label such as U1 counts that element's sites, in the structure's order.", "Our list of phases has no other structure of this formula, so none was compared.", "A partly filled 5f shell has several states in r²SCAN, and a calculation can end in one that is up to 0.1 eV per atom above the lowest, with another gap and another ranking of the magnetic orders. In our tests, r²SCAN's volumes for metals with moments on uranium ran from 4% too small to 7% too large.", "The moments on uranium are the spins alone, without the orbital moment, which opposes the spin and is usually as large or larger. The real moments on uranium, and their order, may be quite different, and in many such metals they vanish.", "Uranium has no stable isotope, so this crystal is radioactive.", "DFT can miss strong correlation in the 5f bands of uranium, so the real states at the Fermi level may be quite different.", "r²SCAN can give a metal moments that are too large, or that the real one lacks, and can choose the wrong order."], "structure": {"cell": {"a": 20.748, "b": 4.098, "c": 15.174, "beta": 124.75}, "sites": [["U", "4i", 0.2764, 0, 0.6792], ["U", "4i", 0.3836, 0, 0.1676], ["Ni", "2a", 0, 0, 0], ["Ni", "4i", 0.0051, 0, 0.6913], ["Ni", "4i", 0.1547, 0, 0.3856], ["Ni", "4i", 0.2553, 0, 0.8866], ["Ni", "4i", 0.3705, 0, 0.3984], ["Ni", "4i", 0.4763, 0, 0.8893], ["Ga", "4i", 0.0417, 0, 0.8814], ["Ga", "4i", 0.1008, 0, 0.4947], ["Ga", "4i", 0.1074, 0, 0.1887], ["Ga", "4i", 0.1284, 0, 0.6945], ["Ga", "4i", 0.2038, 0, 0.0032], ["Ga", "4i", 0.2516, 0, 0.2065], ["Ga", "4i", 0.3033, 0, 0.498], ["Ga", "4i", 0.3906, 0, 0.9496], ["Ga", "4i", 0.4357, 0, 0.7049], ["Ga", "4i", 0.4952, 0, 0.4108]], "relaxed_in": "r²SCAN", "before_relaxation": {"source": "a measured one from the Crystallography Open Database", "space_group": "C2/m", "cell": {"a": 20.734, "b": 4.119, "c": 15.338, "beta": 124.71}, "sites": [["U", "4i", 0.2732, 0, 0.6781], ["U", "4i", 0.3813, 0, 0.1677], ["Ni", "2a", 0, 0, 0], ["Ni", "4i", 0.0041, 0, 0.6902], ["Ni", "4i", 0.1542, 0, 0.3861], ["Ni", "4i", 0.2524, 0, 0.8862], ["Ni", "4i", 0.3665, 0, 0.3947], ["Ni", "4i", 0.4757, 0, 0.8889], ["Ga", "4i", 0.041, 0, 0.8783], ["Ga", "4i", 0.101, 0, 0.4972], ["Ga", "4i", 0.1089, 0, 0.1905], ["Ga", "4i", 0.1275, 0, 0.6944], ["Ga", "4i", 0.2017, 0, 0.002], ["Ga", "4i", 0.2491, 0, 0.2032], ["Ga", "4i", 0.3024, 0, 0.4981], ["Ga", "4i", 0.3891, 0, 0.9499], ["Ga", "4i", 0.4353, 0, 0.7043], ["Ga", "4i", 0.4943, 0, 0.4109]]}}, "values": {"formation_energy_eV_per_atom": -0.426, "energy_above_hull_meV_per_atom": 2, "cohesive_energy_eV_per_atom": 4.14, "band_gap_eV": 0.0, "states_at_fermi_level_per_eV_per_atom": 0.46, "unenhanced_sommerfeld_coefficient_mJ_per_K2_per_mol_of_atoms": 1.1, "density_g_per_cm3": 9.37, "volume_Å3_per_atom": 15.15, "magnetic_order": "antiferromagnetic", "kind_of_order_is_decided_in_this_method": true, "net_moment_μB_per_formula_unit": 0.0, "formation_energy_with_spin_orbit_eV_per_atom": -0.428, "band_gap_with_spin_orbit_eV": 0.0, "states_at_fermi_level_with_spin_orbit_per_eV_per_atom": 0.49, "dimensions_of_bonding": 3, "is_polar": false, "nearest_neighbours_Å": {"Ni–Ga": 2.39, "U–Ga": 2.91}, "neighbours": {"U1 and U2": "11 Ga at 2.91 to 3.39 Å and 4 Ni at 2.91 to 3.28 Å", "Ni1": "8 Ga (2 at 2.40, 2 at 2.43 and 4 at 2.82 Å) and 4 Ni at 2.51 Å", "Ni2 and Ni3": "7 Ga at 2.39 to 2.58 Å, 1 Ni at 2.82 Å and 2 U at 2.91 to 2.97 Å", "Ni4": "7 Ga at 2.39 to 2.58 Å and 2 U at 3.24 Å", "Ni5": "8 Ga at 2.47 to 2.64 Å and 2 U at 3.28 Å", "Ni6": "7 Ga (2 at 2.42, 1 at 2.43 and 4 at 2.50 Å) and 2 Ni at 2.51 Å", "Ga1": "4 Ni (1 at 2.40, 2 at 2.50 and 1 at 2.53 Å), 4 Ga (1 at 2.64, 1 at 2.76 and 2 at 2.94 Å) and 2 U at 2.91 Å", "Ga2": "4 Ni (1 at 2.39 and 3 at 2.47 Å), 5 Ga (2 at 2.73, 1 at 2.75 and 2 at 2.81 Å) and 1 U at 3.08 Å", "Ga3": "4 Ni (1 at 2.43, 2 at 2.50 and 1 at 2.56 Å), 6 Ga at 2.64 to 3.04 Å and 2 U at 2.92 Å", "Ga4 and Ga7": "4 Ni at 2.49 to 2.58 Å, 5 Ga at 2.75 to 3.04 Å and 3 U at 3.02 to 3.21 Å", "Ga5": "3 Ni (2 at 2.47 and 1 at 2.54 Å), 6 Ga (4 at 2.65 to 2.84 and 2 at 3.19 Å) and 3 U (2 at 2.97 and 1 at 3.09 Å)", "Ga6": "3 Ni (2 at 2.45 and 1 at 2.52 Å), 4 Ga (1 at 2.65, 1 at 2.85 and 2 at 2.90 Å) and 3 U (2 at 2.95 and 1 at 3.11 Å)", "Ga8": "5 Ni (3 at 2.39 to 2.43 and 2 at 2.82 Å), 8 Ga at 2.94 to 3.25 Å and 2 U at 3.37 and 3.39 Å", "Ga9": "5 Ni (1 at 2.42 and 4 at 2.58 Å), 6 Ga at 2.75 to 3.08 Å and 2 U at 3.09 and 3.10 Å", "Ga10": "4 Ni (1 at 2.48, 2 at 2.57 and 1 at 2.64 Å), 6 Ga at 2.60 to 2.94 Å and 1 U at 3.04 Å"}, "lowest_mixture_of_other_formulas": [{"formula": "Ni2Ga3", "space_group": "P-3m1", "share_of_atoms": 0.571, "formation_energy_eV_per_atom": -0.426, "structure_is_from": "the Materials Project"}, {"formula": "U2NiGa6", "space_group": "Fm-3m", "share_of_atoms": 0.257, "formation_energy_eV_per_atom": -0.448, "structure_is_from": "our own calculations"}, {"formula": "UNiGa", "space_group": "P-62m", "share_of_atoms": 0.171, "formation_energy_eV_per_atom": -0.405, "structure_is_from": "the Materials Project"}], "energy_above_that_mixture_meV_per_atom": 2}, "measured": ["Measured at an unlisted temperature: a = 20.734 Å, b = 4.119 Å, c = 15.338 Å and β = 124.71° (Grin and Rogl, Journal of Nuclear Materials 137, 89, 1986; COD 1523754). The relaxed volume is 1.6% smaller. In the measured cell, the relaxed fractional coordinates put every atom within 0.07 Å of its measured place.", "Measured: density 9.26 g/cm³ (monoclinic, variant of Ho4Ga21Ni10 type, single crystal, X-ray density).", "Measured: volume 15.38 Å³/atom (diffraction)."], "notes_on_the_results": {"notes": ["The formation energy is relative to α-U, ferromagnetic fcc Ni and α-Ga.", "The relaxed crystal is itself among the listed phases, one from the Materials Project, and the Materials Project or the COD lists a sample in its space group."]}, "run_times": {"relaxation_and_ground_state": ["The learned potential PET-OMat, first guess at the structure, which DFT may not use (35 atoms): 8 s on 4 vCPUs (Intel Xeon).", "r²SCAN single point, 30 runs: from 22 s (35 atoms, 81 k-points, light settings) to 7.0 min (70 atoms, 96 k-points, spin-polarised) on 16 vCPUs (Intel Xeon), summing to 79 min.", "r²SCAN relaxation, 3 runs (spin-polarised, 6 steps): from 20 min (35 atoms, 81 k-points) to 2.8 h (70 atoms, 45 k-points) on 16 vCPUs (Intel Xeon), summing to 4.7 h.", "r²SCAN single point with band energies, 2 runs (70 atoms, 96 k-points, bands at 77 k-points, spin-polarised): 11 to 13 min each on 16 vCPUs (Intel Xeon).", "r²SCAN single point with density of states (70 atoms, 24 k-points, 192-point k-mesh for the density of states, spin-polarised): 8.5 min on 16 vCPUs (Intel Xeon).", "r²SCAN+SOC single point with density of states (70 atoms, 24 k-points, 192-point k-mesh for the density of states): 30 min on 16 vCPUs (Intel Xeon).", "Together these used 112 vCPU-hours."]}}